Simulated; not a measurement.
{"formula": "HfTi3Zn2", "space_group": "P4/mmm", "property": "optical response and colour of a metal", "method": {"name": "r²SCAN", "program": "dft", "known_error": "In our tests on 21 metals, its reflectance near 633 nm missed the measured one by 4 percentage points in the median, but by 19 to 28 in copper, TiN and AuAl₂, and in an earlier test by 38 in VN."}, "notes": ["The spectrum is that of independent particles, without local fields or spin–orbit coupling. The free electrons' damping isn't calculated, but taken as 0.1 eV. The transitions between bands are smeared by 0.1 eV, and their lifetimes, which would smooth peaks and dips, are left out.", "A reflectance is a flat surface's at normal incidence, and the colour is that of its mirror reflection in daylight. They and ε are means over polarisations. The film is free-standing and has that mean ε, and the sunlight is AM1.5G. The sphere is far smaller than the wavelength, and a value for a range is a mean over photon energy.", "These are the figures of the magnetic order that is given, and can change much with that order. The plasma energy and colour can be far off if the moments are false.", "The lowest plasmon is taken as the first energy at which ε₁ rises through zero with an ε₂ under 2, or under 5 if that zero is sharp. The strongest peak of energy loss can lie far higher. Over 8 eV ε₁ often grazes zero, so the plasmon can be many eV wide, and another zero could have counted. Its energy hasn't been tested against measurement.", "The remaining notes are on the crystal's structure and ground state.", "r²SCAN can give a metal moments that are too large, or that the real one lacks, and can choose the wrong order."], "caution": "The crystal's structure or ground state is in some doubt; see the notes after the results.", "values": {"unscreened_plasma_energy_of_free_electrons_eV": 3.18, "least_unscreened_plasma_energy_over_polarisations_eV": 1.76, "polarisation_of_plasmon_and_onset": "across c", "lowest_plasmon_eV": 15.9, "interband_onset_eV": null, "reflectance_percent": {"450 nm": 50, "550 nm": 55, "633 nm": 56, "650 nm": 56}, "permittivity_at_633_nm": {"ε1": -1.8, "ε2": 21}, "interband_ε2": {"0.5 eV": 60, "0.75 eV": 47, "1 eV": 39, "1.25 eV": 33, "1.5 eV": 28, "2 eV": 20, "3 eV": 13, "5 eV": 8.0}, "plasmonic_quality_−ε1/ε2_at_633_nm": 0.09, "colour_CIELAB": {"L*": 79, "a*": 0, "b*": 4, "C*": 4}, "sunlight_absorbed_by_an_opaque_piece_percent": 42, "daylight_through_a_10_nm_film_percent": 25, "width_of_hyperbolic_range_eV": 0.0, "absorption_of_a_small_sphere_in_water_um2_per_um3": {"400 to 700 nm": 17, "700 to 1350 nm": 4.8}, "mean_interband_ε2_from_800_to_2500_nm": 40}, "structure": {"cell": {"a": 3.002, "c": 11.269}, "sites": [["Hf", "1a", 0, 0, 0], ["Ti", "1d", 0.5, 0.5, 0.5], ["Ti", "2h", 0.5, 0.5, 0.1881], ["Zn", "2g", 0, 0, 0.3444]], "relaxed_in": "r²SCAN", "starting_structure": "a calculated one from the Alexandria database"}, "ground_state": {"method": "r²SCAN", "program": "dft", "energy_above_hull_meV_per_atom": 53, "magnetic_order": "ferromagnetic", "kind_of_order_is_decided_in_this_method": false}, "notes_on_the_results": {"notes": ["The free electrons' plasma energy is 3.18 eV (3.7 across c and 1.8 along c). The plasmon is given for light polarised across c, where the crystal conducts best. That polarisation's ε₁ first rises through zero at 1.20 eV, but with an ε₂ of 29 that is too damped to count as a plasmon. The lowest zero that is sharp, or has little loss, is the plasmon at 15.90 eV.", "Up to 8 eV, the mean ε₂ of the transitions between bands has a local peak of 9.2 at 5.7 eV. For light polarised across c, the ε₂ of the transitions between bands is already over 1 at 0.3 eV, the lowest energy that is looked at, so no onset is given. A clear window, in which it stays under 1 just above the plasmon, is looked for only where the plasmon lies under 5 eV.", "The absorption of a small sphere of it in water has no strong, clear peak between 0.5 and 5 eV, but rises to 60 μm² per μm³ by 5 eV. The sphere's plasmon needs ε₁ near −3.5 and a small ε₂.", "From 0.3 eV, the lowest energy that is looked at, to 1.16 eV, ε₁ is negative for one polarisation and positive for another, and that is the widest of several such stretches. But to count as hyperbolic it has to be larger in size than ε₂ in both, and no such range is 0.05 eV wide. Within that stretch it comes nearest at 0.36 eV, where ε is −45 + 84i across c and 41 + 77i along c.", "The remaining notes are on the crystal's structure and ground state.", "Another structure of this formula, one from OQMD in space group P4mm, lies 41 meV per atom below the crystal.", "The magnetic order is undecided, since the lowest states are too close to rank with confidence."]}, "run_times": {"this_property": ["r²SCAN single point with independent-particle optics (6 atoms, 864 k-points, 432-point k-mesh for the optics, 96 bands, k·p interpolation between the k-points, spin-polarised): 2.5 min on 4 vCPUs (Intel Xeon)."]}}